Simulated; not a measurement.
{"formula": "HfPdGa2", "space_group": "Cmcm", "property": "plasma frequency and Fermi velocity", "method": {"name": "r²SCAN", "program": "The DFT code and BoltzTraP2 26.3.1", "known_error": "In our tests on 28 metals, its plasma frequencies missed the measured ones by 13% in the median and were mostly too high, most of all in the magnets Fe and FeSn, at 1.7 and 2.6 times the measured."}, "notes": ["BoltzTraP2 interpolated the bands from 261 irreducible k-points. The sums over the Fermi surface are at 300 K, without spin–orbit coupling. The plasma frequency is Drude's, unscreened. All electrons are taken to have one mean free path λ, which isn't calculated. Correlations that make electrons heavier are left out."], "caution": "The crystal's structure or ground state is in some doubt; see the notes after the results.", "values": {"plasma_frequency_eV": 4.17, "rms_fermi_velocity_1e5_m_per_s": 4.93, "resistivity_times_mean_free_path_1e-16_ohm_m2": 16.9, "lowest_plasma_frequency_eV": 3.44, "highest_plasma_frequency_eV": 4.68, "resistivity_times_mean_free_path_along_best_axis_1e-16_ohm_m2": 13.0, "resistivity_times_mean_free_path_along_worst_axis_1e-16_ohm_m2": 24.8}, "structure": {"cell": {"a": 4.204, "b": 9.9, "c": 6.321}, "sites": [["Hf", "4c", 0, 0.0772, 0.25], ["Pd", "4c", 0, 0.7927, 0.25], ["Ga", "8f", 0, 0.3766, 0.0483]], "relaxed_in": "r²SCAN", "starting_structure": "a calculated one from the Alexandria database"}, "ground_state": {"method": "r²SCAN", "program": "dft", "energy_above_hull_meV_per_atom": 16, "magnetic_order": "none"}, "notes_on_the_results": {"notes": ["The plasma frequency is 4.68 eV along b, 4.30 along a and 3.44 along c, with a root mean square of 4.17. On their own k-mesh, these sums have 0.45 states per eV and atom at the Fermi level.", "The resistivity times λ is 13.0 × 10⁻¹⁶ Ω m² along b, 16.5 along a and 24.8 along c, with a harmonic mean of 16.9.", "The remaining notes are on the crystal's structure and ground state.", "The crystal lies 16 meV per atom above another structure of this formula, one from Alexandria in space group Pnma."]}, "run_times": {"this_property": ["r²SCAN single point with band energies (8 atoms, 320 k-points, bands at 108 k-points): 38 s on 4 vCPUs (Intel Xeon).", "r²SCAN single point with band energies, 2 runs (8 atoms, 320 k-points): 16 s (bands at 261 k-points) and 23 s (bands at 320 k-points) on 16 vCPUs (Intel Xeon).", "BoltzTraP2, band interpolation and Boltzmann transport, 2 runs (8 atoms, 4 bands): 7 s (261 irreducible k-points) and 8 s (108 irreducible k-points) on 4 vCPUs (AMD EPYC).", "Together these used 14 vCPU-minutes."]}}